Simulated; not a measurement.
{"formula": "GeSeS", "space_group": "P2_1/c", "property": "point defect", "of": {"defect": "S on Ge's site"}, "method": {"name": "HSE06 supercell at one k-point, with the atoms held where r²SCAN+rVV10 left them after a search in PBEsol, and corrected for its size", "program": "VASP 6.6.1, with our DFT code for the band gap and the permittivities, and pydefect 0.10.1 for the correction", "known_error": "This sort of defect wasn't checked systematically, but donors' levels deeper than 0.1 eV were 0.3 eV from measured ones on average, and anion vacancies' 0.5 eV."}, "notes": ["Charges from +2 to 0 were calculated, in a supercell of 48 atoms whose images lie 11.5 Å apart. There, at one mean-value k-point, away from Γ, VASP relaxed eleven defect structures with PBEsol, and then, with r²SCAN+rVV10, the best at each charge that the defect held. A relaxation stops, often at its first step in the second functional, once it is predicted to gain under 4 meV more in the first or 8 meV in the second, and that gain is counted. One that runs out of steps may have up to 50 meV left. The size correction (after Kumagai and Oba) uses a static permittivity of 5.7 to 8.2 by axis.", "Only the nearest neighbours are listed, so longer bonds may be left out.", "The remaining notes are on the crystal's structure and ground state.", "The gap in r²SCAN+rVV10 is typically 20 to 30% too narrow, by our tests."], "caution": "Some of these results are doubtful; see the notes after them.", "values": {"host_band_gap_eV": 2.61, "stable_charges": [2, 0], "further_charges_may_be_stable": true, "transition_levels": [{"charges": "+2/0", "above_valence_band_eV": 0.93, "below_conduction_band_eV": 1.68}]}, "structure": {"cell": {"a": 6.207, "b": 8.434, "c": 5.989, "beta": 99.86}, "sites": [["Ge", "4e", 0.1269, 0.1388, 0.1275], ["Se", "4e", 0.2529, 0.6076, 0.5073], ["S", "4e", 0.2533, 0.1385, 0.4985]], "relaxed_in": "r²SCAN+rVV10", "starting_structure": "a calculated one, made by putting other elements into a structure from the Materials Project or the Crystallography Open Database and relaxing it with the learned potential PET-OMat"}, "ground_state": {"method": "r²SCAN+rVV10", "program": "our DFT code", "energy_above_hull_meV_per_atom": 7, "magnetic_order": "none"}, "notes_on_the_results": {"notes": ["VASP then ran HSE06 on three of the defect's structures and on the perfect cell, with the atoms held. Those are the states that were stable in r²SCAN or might become so, and the hybrid hasn't tested any other charge. The valence-band top is the perfect cell's highest level, moved by r²SCAN's step from its k-point to the true top, and the gap of 2.6 eV is HSE06's by our DFT code.", "As the Fermi level rises through the gap, the defect's charge goes from +2 to 0. (+2/0) lies 0.93 eV above the valence-band top and 1.68 eV below the conduction-band bottom. It takes more than one electron at once, but there the charge +1 lies 0.03 eV higher, so near that a negative U isn't shown. No negative state was found to be stable in the gap.", "Counting from the valence-band top, the study from r²SCAN+rVV10's energies, in the same gap, has (+2/+1) at 0.75 eV; (+1/0) at 0.76 eV.", "At a charge of +2, it has 1 S at 2.03 Å and 1 Se at 2.25 Å, where Ge had 2 S at 2.23 Å and 2 Se at 2.37 Å (of which 1 Se is now 3.42 Å away and 1 S is now 2.89 Å away), and lies 0.4 Å off the site, and one Se atom has moved 1.3 Å away from the defect's site, and one S and one Se have formed a bond of 2.27 Å. At a charge of 0, it has 2 S at 2.09 to 2.42 Å and 2 Se at 2.28 to 2.56 Å, where Ge had 2 S at 2.23 Å and 2 Se at 2.37 Å, and lies 0.5 Å off the site.", "No run was made at a negative charge, since the search stops where PBEsol shows no level of the defect's own for more electrons, so such a state isn't ruled out.", "HSE06 often makes so wide a gap too narrow, by a few tenths of an eV or, in the widest, by over 2 eV, so levels may lie further from one edge or both than is given, and one just inside the true gap may be missed."]}, "run_times": {"this_property": ["Our DFT code, r²SCAN single point, 2 runs (12 atoms): 9 s (36 k-points) and 17 s (126 k-points) on 4 vCPUs (AMD EPYC).", "Our DFT code, r²SCAN single point with band energies, 2 runs (12 atoms, 36 k-points): 8 s (bands at 56 k-points) and 12 s (bands at 95 k-points) on 16 vCPUs (AMD EPYC).", "Our DFT code, r²SCAN single point with band energies, 3 runs (12 atoms): from 13 s (36 k-points, bands at 30 k-points) to 17 s (60 k-points, bands at 4 k-points) on 4 vCPUs (AMD EPYC), summing to 46 s.", "Our DFT code, HSE06 single point with band energies (12 atoms, 45 k-points, bands at 6 k-points): 2.6 min on 16 vCPUs (AMD EPYC).", "Our DFT code, r²SCAN DFPT Γ-point phonons, permittivity and Born charges with their ground state (12 atoms, 60 k-points, further k-points of its own for the field's response): 53 s on 16 vCPUs (AMD EPYC).", "pydefect, finite-size charge corrections, 10 runs: 2 to 3 s each on 4 vCPUs (AMD EPYC), summing to 22 s.", "Its runs, timed or not, include those on the perfect crystal, and the semilocal search for the defect's structures."]}}